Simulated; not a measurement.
{"step": "MoO2* → MoO* + O*", "face": "tetragonal MoSi₂(110)", "about": "Part of a network of reactions for the thermal atomic layer deposition of MoSi2 on itself. The slab was cut from the crystal at rev-vdW-DF2's lattice (a = 3.215, c = 7.867 Å), and is 6.8 Å thick, with its lowest 50% of atoms held and Mo and Si outermost. In rev-vdW-DF2 its surface energy is 8% above that of the lowest face that was tried, (112), at chemical potentials midway between those of the film's equilibria with its two neighbouring solids. In rev-vdW-DF2's tests of this slab with Cl, CO and an adatom, a finer k-mesh than the energies' moved an energy of adsorption by up to 0.005 eV (0.2%), a wider cell (where the site was the same) by 0.007 eV (0.3%), and more held layers by 0.04 eV (2.1%), where the percentages are of those energies' mean size. The film is taken to be this form of the crystal, though it may grow in another, or be amorphous.", "method": "Plane-wave PAW DFT in our DFT code. rev-vdW-DF2 made the structures and vibrations, from starts that learned potentials proposed, and r²SCAN+rVV10, optB88-vdW and RPBE are single points on those structures. optB88-vdW is close kin to rev-vdW-DF2, so their agreement shows little, and RPBE has no dispersion, so it binds large fragments too weakly. A star marks what is adsorbed. Each fragment is alone in its cell on a clean face, where a film that grows is crowded and rough. Energies are electronic, with no zero-point energy unless they say so. The slab is Mo28Si56, with its lowest 42 atoms held, in a cell of 1.25 nm² by 22.5 Å, with a dipole correction. Its k-mesh is 2×2 shifted for structures and 3×3 for energies, which are extrapolated from a Gaussian smearing of 0.2 eV. Each energy had a search for lower electronic states. rev-vdW-DF2's also tested for a magnet, and the other methods have spin only where it found one. Wavenumbers are with the slab held still, so by the reduced mass the stretch of a bond to one of its atoms is too low, by up to about half where that atom is much the lighter. Reactants and products are each at their lowest found, and apart, from runs that aren't among those timed here. Atoms count as bonded within 1.22 times the sum of their covalent radii plus 0.1 Å, and hollows of different stacking aren't told apart.", "search": "The learned potential PET-MAD began 18 scans and 40 guesses with the bonds half made, and refined the lowest, which it also tried at 24 other places. Another learned potential climbed from 32 copies of the lowest tops. DFT tried 3 of the lowest paths, and a lower one may exist. Moves between sites and conformers are taken to be faster than the step. One calculator jumped between all these structures, which is the likely cause of any warning on its trajectory's energy.", "known_errors": ["Against 15 barriers of small molecules on Ru, Rh, Ir and NiAl, derived from measurements (three are those of functionals that match molecular beams, one of them RPBE), the mean absolute error was 0.41 eV (46% of the mean size) in rev-vdW-DF2, 0.50 (55%) in r²SCAN+rVV10, 0.35 (39%) in optB88-vdW and 0.16 (18%) in RPBE. On average rev-vdW-DF2 put the 7 from the gas 0.56 eV (77%) too low, the 5 splittings on the surface 0.29 eV (31%) too low and the 3 recombinations 0.28 eV (22%) too high. In rev-vdW-DF2, 29 differences between them of over 0.2 eV (0.87 on average) were 58% off, and 86% had the right sign. So rev-vdW-DF2 missed our pass mark (0.2 eV and 25%, with differences under 50% off and 85% right in sign). RPBE met it. Trends between faces are barely tested. No measured case had a halogen, a precursor or a large ligand, or was on Mo or a silicide.", "In all 26 whole reactions that were checked against tabulated enthalpies (of metal halides, carbonyls and RuO₄), all four methods put the way from the gaseous precursor to the film too far uphill, by a mean 1.6 to 1.9 eV a molecule (47% to 57% of the mean size). Their spread doesn't show this error, and how it's shared among the steps is unknown.", "A random 162 steps were searched again on PET-MAD alone, about three times as hard and from another seed. In rev-vdW-DF2 its top was over 0.1 eV lower (about 14% of a typical barrier) in 24, and that much higher in 11. Only 10 of the lower ones were converged saddles that lead to the products, and those were at most 0.5 eV lower.", "As a test of the program alone, VASP made r²SCAN+rVV10 single points on the same structures for 1099 steps of smaller fragments without spin. Its barriers differed from our DFT code's by a mean 0.004 eV (0.6% of their mean size), and by at most 0.03."], "outcome": "The top is a saddle that was converged on DFT's forces, with a negative curvature along its mode. DFT relaxations from its two sides gave the structures before and after it. Those could stop at 0.05 eV/Å, so either may be a shelf and no true minimum.", "top_above_the_reactants_eV": {"rev-vdW-DF2": 1.41, "r²SCAN+rVV10": 1.49, "optB88-vdW": 1.4, "RPBE": 1.43, "range": "0.09 eV, 6% of their mean size (0.09 eV without RPBE)"}, "reaction_energy_eV": {"rev-vdW-DF2": 0.91, "r²SCAN+rVV10": 0.89, "optB88-vdW": 0.9, "RPBE": 0.95, "range": "0.06 eV, 7% of their mean size (0.02 eV without RPBE)", "signs": "agree"}, "rates": {"about": "By transition-state theory, at kT/h over the highest in free energy of the top and the two sides, with no tunnelling, diffusion or count of equivalent paths. Where two fragments meet, a constant is per site, and is to be multiplied by both coverages. The adsorbate's atoms vibrate harmonically on a rigid slab, with imaginary modes and those under 50 cm⁻¹ raised to that, which understates the entropy of what is loosely bound.", "°C": [200, 300, 400], "forward": {"rev-vdW-DF2_zero_point_change_to_the_top_eV": -0.02, "rev-vdW-DF2_prefactor_over_the_top_at_300_°C_per_s": "2.9e+12", "log10_rate_constant_per_s": {"rev-vdW-DF2": [-2.4, 0.2, 2.0], "r²SCAN+rVV10": [-3.2, -0.5, 1.5], "optB88-vdW": [-2.3, 0.3, 2.1], "RPBE": [-2.7, 0.0, 1.9], "range": [0.9, 0.8, 0.6], "range_without_RPBE": [0.9, 0.8, 0.6]}}, "backward": {"rev-vdW-DF2_zero_point_change_to_the_top_eV": -0.01, "rev-vdW-DF2_prefactor_over_the_top_at_300_°C_per_s": "5.1e+12", "log10_rate_constant_per_s": {"rev-vdW-DF2": [7.5, 8.4, 9.1], "r²SCAN+rVV10": [6.5, 7.6, 8.4], "optB88-vdW": [7.5, 8.5, 9.1], "RPBE": [7.7, 8.6, 9.2], "range": [1.2, 1.0, 0.8], "range_without_RPBE": [1.0, 0.9, 0.7]}}}, "in_rev-vdW-DF2": {"apart": {"MoO2*": "Mo to 2 Mo and 2 Si; O to 1 Mo (×2)", "MoO*": "Mo to 2 Mo and 2 Si; O to 1 Mo", "O*": "O to 1 Mo and 2 Si"}, "along_the_path": {"before": {"eV_against_the_top_on_the_structures_mesh": -0.85, "parting_Mo1–O2_Å": 2.08, "bonded": "Mo to 2 Mo and 2 Si; O to 1 Mo and 1 Si; O to 1 Mo"}, "top": {"eV_against_the_top_on_the_structures_mesh": 0.0, "parting_Mo1–O2_Å": 3.11, "bonded": "Mo to 2 Mo and 2 Si; O to 1 Mo and 2 Si; O to 1 Mo"}, "after": {"eV_against_the_top_on_the_structures_mesh": -0.31, "parting_Mo1–O2_Å": 4.52, "bonded": "Mo to 2 Mo and 2 Si; O to 1 Mo and 2 Si; O to 1 Mo"}}, "at_the_top": {"bonds_to_the_slab_Å": {"Mo1–Si(s)": [2.34, 2.36], "Mo1–Mo(s)": [2.87, 2.91], "O2–Si(s)": [1.74, 2.22], "O2–Mo(s)": [2.19], "O3–Mo(s)": [2.07]}, "own_bonds_Å": {"Mo1–O3": 1.81}, "bader_charge_e": -1.81, "bader_charges_e": {"Mo1": 0.53, "O2": -1.4, "O3": -0.94}, "work_function_eV": {"clean": 4.45, "with_it": 4.41}, "d_band_centre_of_the_bonded_atoms_when_clean_eV": -0.11, "largest_move_of_a_slab_atom_Å": 0.23, "wavenumbers_cm-1": "190i 112 124 183 226 316 389 538 691", "structure_Å": "Mo1 0.00 0.00 1.78; O2 -2.11 -2.24 1.31; O3 1.65 0.69 2.05; Si(s) -0.60 1.54 0.08; Si(s) 0.43 -1.30 -0.12; Mo(s) 2.09 0.90 0.04; Mo(s) -2.14 -0.57 -0.10; Si(s) -1.31 -3.22 0.13; Si(s) -3.87 -2.58 0.01"}}, "run_times": ["a search for a fragment's poses with the learned potential PET-MAD (87 atoms): 370 s on 16 vCPUs (Intel Xeon).", "a search for a step's saddles with the learned potential PET-MAD (87 atoms): 1,224 s on 16 vCPUs (AMD EPYC).", "rev-vdW-DF2 search for a saddle and its ends in our DFT code, with the learned potential PET-MAD choosing the steps, 2 runs (87 atoms): 263 to 1,696 s each on 16 vCPUs (AMD EPYC, Intel Xeon).", "rev-vdW-DF2 relaxation of a slab in our DFT code (84 atoms): 23 s on 16 vCPUs (AMD EPYC).", "rev-vdW-DF2 single point on a slab in our DFT code, with a search for lower electronic states, 3 runs (84 to 87 atoms): 35 to 377 s each on 16 vCPUs (AMD EPYC, Intel Xeon).", "r²SCAN+rVV10 single point on a slab in our DFT code, with a search for lower electronic states, 2 runs (84 to 87 atoms): 198 to 251 s each on 16 vCPUs (AMD EPYC, Intel Xeon).", "optB88-vdW single point on a slab in our DFT code, with a search for lower electronic states, 2 runs (84 to 87 atoms): 37 to 63 s each on 16 vCPUs (AMD EPYC, Intel Xeon).", "RPBE single point on a slab in our DFT code, with a search for lower electronic states, 2 runs (84 to 87 atoms): 37 to 101 s each on 16 vCPUs (AMD EPYC, Intel Xeon).", "searches for saddles and their ends with a learned potential, and not DFT (87 atoms): 21 s on one shared H100.", "rev-vdW-DF2 force constants of an adsorbate by finite differences in our DFT code (87 atoms): 378 s on 16 vCPUs (Intel Xeon)."]}